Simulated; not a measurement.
{"formula": "Nb2MoO8", "space_group": "P1", "property": "point defect", "of": {"defect": "C on O's site", "site": ["O", "1a", 0.238, 0.5828, 0.6315]}, "method": {"name": "r²SCAN supercell at one k-point, searched from several starting structures in PBEsol, corrected for its size, and set against HSE06's band edges", "program": "VASP 6.6.1, with our DFT code for the band edges and the permittivity, and pydefect 0.10.1 for the correction", "known_error": "Twenty-four acceptors' levels were 0.26 eV from measured ones on average, and mostly too deep; formation energies were 0.5 eV off for Schottky and Frenkel pairs, nearly all in halides, and a like calculation of neutral oxygen vacancies was 0.8 eV off."}, "notes": ["The remaining notes are on the crystal's structure and ground state.", "The gap in r²SCAN is typically 20 to 30% too narrow, by our tests."], "caution": "Some of these results are doubtful; see the notes after them.", "structure": {"cell": {"a": 3.855, "b": 3.982, "c": 10.274, "alpha": 89.59, "beta": 79.19, "gamma": 89.85}, "sites": [["Nb", "1a", 0, 0, 0], ["Nb", "1a", 0.3686, 0.1323, 0.2625], ["Mo", "1a", 0.2764, 0.1532, 0.6317], ["O", "1a", 0.1059, 0.0658, 0.8135], ["O", "1a", 0.238, 0.5828, 0.6315], ["O", "1a", 0.2877, 0.0742, 0.4492], ["O", "1a", 0.3681, 0.5784, 0.2603], ["O", "1a", 0.4761, 0.0607, 0.0486], ["O", "1a", 0.7226, 0.0939, 0.6315], ["O", "1a", 0.8936, 0.072, 0.2135], ["O", "1a", 0.9983, 0.5542, 0.0014]], "relaxed_in": "r²SCAN", "starting_structure": "a calculated one from the Alexandria database"}, "values": {"stable_charges": null, "transition_levels": null, "formation_energy_with_fermi_level_at_valence_band_top_eV": null, "formation_energy_with_fermi_level_in_mid_gap_eV": null}, "ground_state": {"method": "r²SCAN", "program": "our DFT code", "energy_above_hull_meV_per_atom": 14, "magnetic_order": "none"}, "notes_on_the_results": {"notes": ["Charges from +4 to −2 were calculated, in a supercell of 88 atoms whose images lie 11.1 Å apart. There, at one mean-value k-point, away from Γ, VASP relaxed 28 defect structures with PBEsol, and then, with r²SCAN, the best at each charge that the defect held. A relaxation stops, often at its first step in the second functional, once it is predicted to gain under 4 meV more in the first or 8 meV in the second, and that gain is counted. One that runs out of steps may have up to 50 meV left. The size correction (after Kumagai and Oba) uses a static permittivity of 11 to 36 by axis. Of three sites it is on the one that is lowest at a charge of −2, by 0.37 and 1.57 eV in PBEsol. Its other charges were started only there, and on another site its levels may differ. Of the eight sites that O has, only three were calculated.", "The band edges are HSE06's, by our DFT code, 3.3 eV apart. Aligned by the mean electrostatic potential, HSE06's valence-band top lies 0.69 eV below r²SCAN's, and its conduction-band bottom 0.30 eV above r²SCAN's, whose gap is 2.30 eV with the supercell's settings. Unless it is said below, a deep level stays put while those edges move, so its depth changes by that edge's shift.", "The defect's levels aren't settled, since at a charge of +2 a run didn't finish or didn't settle.", "The study goes on without counting those runs of the defect, so none of the numbers below is settled. As the Fermi level rises through the gap, the defect's charge goes from +4 to +3, then −2. (+4/+3) lies 2.34 eV above the valence-band top and 0.95 eV below the conduction-band bottom. (+3/−2) isn't settled: at a charge of 0, a further electron may well be held like the one before it, but this method can't show by how much. The charge of −2 may not be stable at all, since the state at a charge of 0 may lie lower.", "At a charge of −2, it has 1 Mo at 1.74 Å, where O had 1 Mo at 1.72 Å. At a charge of +3, with one unpaired electron and 45% of the atoms' spin on one Mo, it has 1 O at 1.13 Å, where O had 1 Mo at 1.72 Å (of which 1 Mo is now 2.69 Å away), and lies 1.4 Å off the site, and 2 O atoms have moved 2.5 to 2.7 Å off their sites. At a charge of +4, it has 1 O at 1.14 Å, where O had 1 Mo at 1.72 Å (of which 1 Mo is now 2.57 Å away), and lies 1.3 Å off the site, and 2 O atoms have moved 2.5 to 2.6 Å off their sites.", "Formation energy, not settled: 1.89 eV with the Fermi level in mid-gap (−4.70 eV at the valence-band top and 6.31 eV at the conduction-band bottom), under the conditions of growth that favour the defect most, with chemical potentials, counted from the elements at 0 K, of −1.65 eV for C and −1.22 eV for O, in equilibrium with solid MoO₃ from the Materials Project, solid CO₂ from the Materials Project and solid Mo₉O₂₆ from the Materials Project. Where the energy is below zero, the defect would form until it had moved the Fermi level. These energies put the crystal 14 meV per atom above its competing phases of other formulas, which is within the functional's error, so it is taken as level with them, which narrows the chemical potentials' range or fixes them.", "At a charge of +3 the defect can capture a hole from the valence-band top, which frees 2.34 eV. Its luminescence isn't settled, since its levels aren't, so these numbers are only for information. The atoms then move, by 4.5 amu^½ Å in mass-weighted distance, and give 0.81 eV to phonons, so the emission peaks at 1.53 eV. Of that relaxation, 0.37 eV is the correction for the cell's size, mostly for the ions' polarisation beyond it. The motion and its forces are only those within the cell. By the forces that set off that motion, the phonons' mean energy is 87 meV, and so the Huang–Rhys factor is 9.3. That makes the band 0.62 eV wide at half its height in the cold, and 0.65 eV at 300 K. The two states' parabolas cross 0.73 eV up, which is the classical barrier to capture without light. Any error in HSE06's gap passes into these energies.", "At a charge of +2 at least one starting structure didn't settle, or rearranged the whole cell, and is left out. Not every starting structure settled in the search for a distortion that traps an electron at a charge of +2, so a lower state at a charge of +1 may have been missed.", "These further numbers aren't settled. By r²SCAN's own states, at +4, +3, +2, +1, 0, −1 and −2, (+3/−2) lies 0.24 eV below the conduction-band bottom, and (+1/0) lies 0.05 eV inside the conduction band. A carrier in a wide orbital is counted from its band edge there, and moves with it from r²SCAN to HSE06. The energy of so spread an electron depends on the cell. At its one k-point, the perfect crystal's lowest empty level lies 0.27 eV above the conduction-band bottom. At a charge of +1 the search for a trapped electron found one that is bound by 0.37 eV, but its level reached the gap's other edge, where this method can't follow it. The distortion that traps the electron costs 0.52 eV, so that its light would peak at 2.41 eV.", "No charge more positive than +4 was calculated, though it may reach one, so a level may be missing, and the formation energy too high. Only the nearest neighbours are listed, so longer bonds may be left out."]}, "run_times": {"this_property": ["Our DFT code, r²SCAN single point (11 atoms, 60 k-points): 9 s on 4 vCPUs (AMD EPYC).", "Our DFT code, HSE06 single point with band energies (11 atoms, 60 k-points, bands at 4 k-points): 82 s on 16 vCPUs (AMD EPYC).", "Our DFT code, r²SCAN single point with band energies (11 atoms, 128 k-points, bands at 4 k-points): 18 s on 4 vCPUs (AMD EPYC).", "Our DFT code, r²SCAN DFPT Γ-point phonons, permittivity and Born charges with their ground state (11 atoms, 112 k-points, further k-points of its own for the field's response): 43 s on 16 vCPUs (AMD EPYC).", "pydefect, finite-size charge corrections, 33 runs: 2 to 4 s each on 4 vCPUs (AMD EPYC), summing to 93 s.", "Its runs, timed or not, include those on the perfect crystal, and any on an element, but not those behind its hull of competing phases."]}}